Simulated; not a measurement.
{"formula": "LaF3", "space_group": "P6_3/mmc", "property": "lattice thermal conductivity", "of": {"temperature_K": 300}, "method": {"name": "harmonic phonons by finite displacements in r²SCAN", "program": "Our DFT code for the forces and phonopy 4.13 for the interpolation, with our own scripts for the force constants and sums", "known_error": "In our tests of r²SCAN, 11 of 136 crystals with a measured structure had an imaginary mode, and in 7 crystals whose lowest mode was at 20i to 73i cm⁻¹, VASP's lay within 9 cm⁻¹ of it."}, "notes": ["The remaining notes are on the crystal's structure and ground state.", "A real form can lie above another if it is made at high pressure or temperature. DFT can also misrank two forms, as r²SCAN puts rutile above anatase, and hcp Co above bcc.", "The gap of a halide in r²SCAN is typically 25 to 35% too narrow, by our tests."], "caution": "Some of these results are doubtful; see the notes after them.", "structure": {"cell": {"a": 4.159, "c": 7.341}, "sites": [["La", "2c", "1/3", "2/3", 0.25], ["F", "2b", 0, 0, 0.25], ["F", "4f", "1/3", "2/3", 0.58]], "relaxed_in": "r²SCAN", "starting_structure": "a calculated one from the Materials Project"}, "values": {"conductivity_W_per_m_K": null}, "ground_state": {"method": "r²SCAN", "program": "our DFT code", "energy_above_hull_meV_per_atom": 19, "magnetic_order": "none"}, "notes_on_the_results": {"notes": ["No conductivity was calculated, since the Boltzmann equation needs every phonon to be real.", "There are imaginary modes at 3 of the 8 wavevectors that were calculated. The lowest calculated mode is 104i cm⁻¹ at K. It has 100% of its kinetic energy on F. F moves furthest. So the crystal would distort at 0 K, unless zero-point motion prevents it. Heat can make such a structure stable, which harmonic phonons can't show.", "The remaining notes are on the crystal's structure and ground state.", "The crystal lies 19 meV per atom above another structure of this formula, a measured one (COD 9017319) in space group P-3c1."]}, "run_times": {"this_property": ["Our DFT code, r²SCAN single point, 17 runs: from 10 s (8 atoms, 144 k-points) to 47 s (16 atoms, 72 k-points) on 4 vCPUs (AMD EPYC), summing to 9.8 min.", "Our DFT code, r²SCAN single point, 13 runs: from 11 s (24 atoms, 48 k-points) to 35 s (48 atoms, 24 k-points) on 16 vCPUs (AMD EPYC), summing to 5.3 min.", "Our DFT code, r²SCAN DFPT permittivity and Born charges with their ground state (8 atoms, 108 k-points, further k-points of its own for the field's response): 18 s on 4 vCPUs (AMD EPYC).", "phonopy, phonon spectrum and thermal properties from given force constants (8 atoms): 2 s on 4 vCPUs (AMD EPYC).", "phonopy, phonon density of states from given force constants (8 atoms): 2 s on 4 vCPUs (AMD EPYC).", "Together these used 2.1 vCPU-hours."]}}